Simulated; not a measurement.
{"material": "VNi₂ on diamond(110)", "family": "contacts to diamond", "design": {"semiconductor": "diamond", "face": "(110)", "contact": "VNi2", "termination": null}, "name": "VNi₂ on diamond(110)", "semiconductor": "diamond", "semiconductor_face": "(110)", "contact": "VNi2", "contact_structure": "relaxed from COD 1523674", "contact_space_group": "Immm", "spin": "none, so any magnetic order is left out", "terminating_element": null, "segregated_element": null, "method": "Periodic cells of alternating semiconductor and contact, each with two interfaces and its own orientation of the contact, which takes the strain. The learned potential PET-MAD chose each cell's endings and arrangement. Our DFT code then relaxed all but the semiconductor's middle in r²SCAN (PAW, 480 eV). A barrier joins r²SCAN's Fermi level to the bulk's HSE06 band edges through the electrostatic potential in that middle, with spin–orbit coupling in the valence edge. It and the interface energy are means of the cell's two interfaces. The interface energy is against the bulk semiconductor and the strained contact, whose strain energy is the learned potential's, at the chemical potentials given, which are in the middle of any range that is left free, and against the pure element for any added atoms. That with no reservoir has each cell at the potentials that favour it least, of those that the two crystals allow. A relaxation has settled once its forces are under 0.12 eV/Å and the next step promises under 0.03 eV, or once they are under 0.35 eV/Å and two steps have gained under 0.03 eV.", "check_against_measurements": {"summary": "This method failed its comparison with measurements on such contacts. Against published hole barriers of 38 contacts on bare or terminated diamond, it was 0.62 eV off (root mean square), and 0.31 eV too high on average. The difference between two contacts or terminations was 0.66 eV off, which ties with the 0.67 eV of predicting none. Compounds and interface energies are unchecked. That comparison came before terminated faces were made to keep their order, and a rerun of most of those cases was no better. The calculated gap is 5.30 eV, against a measured 5.47 (as quoted by Baumann and Nemanich, Journal of Applied Physics 83, 2072, 1998). So these values are this method's, and aren't known to be a real contact's.", "properties": {}}, "notes": ["with one cell, the barrier is that of the arrangement found, and another search could give a different one", "every interface is clean and at 0 K; the search lets the outer 3 to 4 Å of each crystal mix, which for a reactive metal can take up most or all of the contact, as that may be only 11 Å thick", "the search is short and can miss the lowest arrangement, and the barriers have no image lowering or band bending", "the k-mesh is shifted to leave out the zone's centre, so states at a band's very edge aren't sampled; a negative barrier means that the Fermi level lies in the band, and its size is rough", "VASP supplied the band edges' small steps from the k-mesh to the true extrema, and the spin–orbit shift"], "electron_barrier_eV": 4.11, "hole_barrier_eV": 1.18, "hse06_band_gap_eV": 5.3, "interface_energy_J_per_m2": 2.98, "interface_energy_with_no_reservoir_J_per_m2": 3.29, "values_are": "means over the cells", "cells_without_a_result": 0, "barrier_standard_error_eV": 0.14, "barrier_standard_error_is": "from the 0.14 eV by which such a contact's cells usually scatter", "chemical_potentials_against_the_elements_eV": {"C": 0.0, "V": -0.34, "Ni": -0.17}, "cells": [{"contact_face": "(001)", "contact_strains_percent": [0.8, 0.7], "area_angstrom2": 26.9, "formula": "C92Ni18V12", "electron_barrier_eV": 4.11, "hole_barrier_eV": 1.18, "interface_energy_J_per_m2": 2.98, "k_mesh": [6, 4, 1], "largest_force_eV_per_angstrom": 0.219, "relaxation_settled": true, "thickest_mixed_layer_angstrom": 0.0, "contact_atoms": 30, "contact_atoms_over_3.6_angstrom_from_the_semiconductors": 14, "structure_from_the_learned_potential": {"lattice_angstrom": [[2.518, 3.561, 0.0], [-5.035, 3.561, 0.0], [1.248, -1.777, 32.24]], "species": ["Ni", "Ni", "Ni", "Ni", "Ni", "Ni", "V", "V", "V", "C", "C", "C", "C", "C", "C", "C", "C", "C", "C", "C", "C", "C", "C", "C", "C", "C", "C", "C", "C", "C", "C", "C", "C", "C", "C", "C", "C", "C", "C", "C", "C", "C", "C", "C", "C", "C", "C", "C", "C", "C", "C", "C", "C", "C", "C", "C", "C", "C", "C", "C", "C", "C", "C", "C", "C", "C", "C", "C", "C", "C", "C", "C", "C", "C", "C", "C", "C", "C", "C", "C", "C", "C", "C", "C", "C", "C", "C", "C", "C", "C", "C", "C", "C", "C", "C", "C", "C", "C", "C", "C", "C", "V", "V", "V", "Ni", "Ni", "Ni", "Ni", "Ni", "Ni", "V", "V", "V", "Ni", "Ni", "Ni", "Ni", "Ni", "Ni", "V", "V", "V"], "cartesian_positions_angstrom": [[-2.53, 4.769, -12.384], [0.006, 4.804, -12.357], [0.05, 1.276, -12.344], [-1.248, 3.01, -11.203], [-3.792, 2.963, -11.09], [1.278, 3.097, -11.085], [-2.52, 4.565, -9.886], [-0.009, 4.785, -9.865], [0.008, 1.516, -9.81], [-2.522, 6.508, -9.601], [-0.002, 0.02, -8.205], [0.003, 3.545, -8.172], [-2.522, 3.571, -8.145], [-1.255, 4.403, -8.144], [1.246, 4.438, -8.137], [-3.771, 4.439, -8.129], [-1.255, 5.341, -6.926], [0.003, 2.658, -6.928], [-2.516, 2.652, -6.928], [-2.514, 6.221, -6.937], [1.262, 1.788, -6.914], [-1.257, 1.779, -6.915], [-1.251, 4.444, -5.659], [0.005, -0.002, -5.667], [0.006, 3.556, -5.662], [-2.515, 3.56, -5.657], [-1.257, 0.885, -5.656], [-3.772, 4.448, -5.654], [-1.257, 5.339, -4.405], [-2.515, 6.226, -4.404], [-2.512, 2.662, -4.4], [1.262, 1.781, -4.401], [0.003, 2.667, -4.403], [-1.252, 1.777, -4.401], [-2.518, 3.561, -3.147], [-1.259, 4.451, -3.147], [-2.518, 7.121, -3.147], [-3.777, 4.451, -3.147], [0.0, 3.561, -3.147], [-1.259, 0.89, -3.147], [-1.259, 5.341, -1.888], [-2.518, 2.67, -1.888], [-3.777, 5.341, -1.888], [-2.518, 6.231, -1.888], [-1.259, 1.78, -1.888], [0.0, 2.67, -1.888], [-2.518, 3.561, -0.629], [-1.259, 4.451, -0.629], [-2.518, 7.121, -0.629], [-3.777, 4.451, -0.629], [0.0, 3.561, -0.629], [1.259, 4.451, -0.629], [-1.259, 5.341, 0.629], [-2.518, 2.67, 0.629], [-3.777, 5.341, 0.629], [-2.518, 6.231, 0.629], [-1.259, 1.78, 0.629], [0.0, 2.67, 0.629], [-2.518, 3.561, 1.888], [-1.259, 4.451, 1.888], [-2.518, 7.121, 1.888], [-3.777, 4.451, 1.888], [0.0, 3.561, 1.888], [1.259, 4.451, 1.888], [-1.259, 5.341, 3.147], [-2.518, 2.67, 3.147], [-3.777, 5.341, 3.147], [-2.518, 6.231, 3.147], [-1.259, 1.78, 3.147], [0.0, 2.67, 3.147], [-3.776, 4.452, 4.405], [1.265, 4.451, 4.404], [0.005, 3.561, 4.404], [-2.515, 3.561, 4.408], [0.002, -0.004, 4.408], [-1.255, 4.452, 4.407], [-3.784, 5.343, 5.663], [-0.013, 2.668, 5.661], [-1.267, 1.772, 5.669], [-2.517, 2.672, 5.668], [-2.518, 6.225, 5.663], [-1.256, 5.341, 5.667], [-3.78, 4.451, 6.918], [1.257, 4.442, 6.929], [-5.034, 3.556, 6.924], [-0.001, 3.553, 6.924], [-1.256, 4.444, 6.917], [-2.521, 3.561, 6.934], [1.26, 1.775, 8.181], [-2.508, 6.206, 8.186], [-1.249, 5.336, 8.18], [-1.256, 1.778, 8.196], [-2.514, 2.657, 8.196], [0.002, 2.648, 8.192], [-1.251, 4.433, 9.396], [-3.791, 4.432, 9.399], [1.266, 4.389, 9.405], [-0.006, 3.563, 9.41], [-2.511, 7.091, 9.437], [-2.519, 3.576, 9.466], [-2.525, 2.946, 10.868], [-2.506, 5.08, 11.068], [-0.008, 1.23, 11.127], [0.001, 4.562, 11.151], [-3.761, 3.099, 12.346], [-1.276, 2.967, 12.351], [1.268, 3.009, 12.467], [-2.473, 4.839, 13.608], [-0.001, 1.247, 13.62], [-0.017, 4.772, 13.648], [1.267, 3.018, 14.904], [-3.754, 3.046, 14.888], [-1.27, 3.011, 14.891], [0.005, 1.242, 16.134], [-2.504, 4.814, 16.135], [0.002, 4.8, 16.143], [1.263, 3.023, 17.37], [-3.763, 3.034, 17.368], [-1.258, 3.02, 17.36], [0.006, 1.238, 18.6], [-2.497, 4.826, 18.615], [-0.014, 4.791, 18.612]]}, "structure_relaxed_in_r2scan": {"lattice_angstrom": [[2.518, 3.561, 0.0], [-5.035, 3.561, 0.0], [1.262, -1.791, 32.264]], "species": ["Ni", "Ni", "Ni", "Ni", "Ni", "Ni", "V", "V", "V", "C", "C", "C", "C", "C", "C", "C", "C", "C", "C", "C", "C", "C", "C", "C", "C", "C", "C", "C", "C", "C", "C", "C", "C", "C", "C", "C", "C", "C", "C", "C", "C", "C", "C", "C", "C", "C", "C", "C", "C", "C", "C", "C", "C", "C", "C", "C", "C", "C", "C", "C", "C", "C", "C", "C", "C", "C", "C", "C", "C", "C", "C", "C", "C", "C", "C", "C", "C", "C", "C", "C", "C", "C", "C", "C", "C", "C", "C", "C", "C", "C", "C", "C", "C", "C", "C", "C", "C", "C", "C", "C", "C", "V", "V", "V", "Ni", "Ni", "Ni", "Ni", "Ni", "Ni", "V", "V", "V", "Ni", "Ni", "Ni", "Ni", "Ni", "Ni", "V", "V", "V"], "cartesian_positions_angstrom": [[-2.55, 4.823, -12.378], [-0.014, 4.872, -12.336], [0.036, 1.357, -12.346], [-1.258, 3.07, -11.2], [-3.803, 3.045, -11.118], [1.256, 3.157, -11.079], [-2.5, 4.635, -9.884], [-0.028, 4.891, -9.843], [-0.007, 1.552, -9.789], [-2.521, 6.568, -9.631], [-0.004, 0.035, -8.202], [-0.003, 3.558, -8.174], [-2.526, 3.57, -8.146], [-1.259, 4.409, -8.141], [1.238, 4.442, -8.135], [-3.771, 4.442, -8.13], [-1.262, 5.354, -6.939], [0.0, 2.655, -6.931], [-2.518, 2.656, -6.931], [-2.519, 6.23, -6.931], [1.263, 1.793, -6.93], [-1.263, 1.784, -6.92], [-1.254, 4.451, -5.67], [0.004, 0.009, -5.667], [0.005, 3.565, -5.671], [-2.514, 3.567, -5.667], [-1.256, 0.896, -5.656], [-3.77, 4.456, -5.661], [-1.255, 5.338, -4.41], [-2.512, 6.227, -4.407], [-2.518, 2.673, -4.409], [1.26, 1.783, -4.404], [0.001, 2.673, -4.409], [-1.257, 1.784, -4.399], [-2.518, 3.561, -3.147], [-1.259, 4.451, -3.147], [-2.518, 7.121, -3.147], [-3.777, 4.451, -3.147], [0.0, 3.561, -3.147], [-1.259, 0.89, -3.147], [-1.259, 5.341, -1.888], [-2.518, 2.67, -1.888], [-3.777, 5.341, -1.888], [-2.518, 6.231, -1.888], [-1.259, 1.78, -1.888], [0.0, 2.67, -1.888], [-2.518, 3.561, -0.629], [-1.259, 4.451, -0.629], [-2.518, 7.121, -0.629], [-3.777, 4.451, -0.629], [0.0, 3.561, -0.629], [1.259, 4.451, -0.629], [-1.259, 5.341, 0.629], [-2.518, 2.67, 0.629], [-3.777, 5.341, 0.629], [-2.518, 6.231, 0.629], [-1.259, 1.78, 0.629], [0.0, 2.67, 0.629], [-2.518, 3.561, 1.888], [-1.259, 4.451, 1.888], [-2.518, 7.121, 1.888], [-3.777, 4.451, 1.888], [0.0, 3.561, 1.888], [1.259, 4.451, 1.888], [-1.259, 5.341, 3.147], [-2.518, 2.67, 3.147], [-3.777, 5.341, 3.147], [-2.518, 6.231, 3.147], [-1.259, 1.78, 3.147], [0.0, 2.67, 3.147], [-3.774, 4.451, 4.404], [1.258, 4.453, 4.408], [-0.001, 3.56, 4.406], [-2.517, 3.559, 4.409], [0.001, 0.002, 4.406], [-1.259, 4.453, 4.407], [-3.768, 5.338, 5.663], [0.009, 2.67, 5.666], [-1.25, 1.78, 5.67], [-2.511, 2.666, 5.67], [-2.515, 6.236, 5.669], [-1.258, 5.343, 5.668], [-3.773, 4.449, 6.92], [1.259, 4.45, 6.927], [-5.036, 3.566, 6.93], [0.003, 3.56, 6.926], [-1.253, 4.448, 6.921], [-2.513, 3.561, 6.935], [1.254, 1.782, 8.18], [-2.518, 6.214, 8.189], [-1.258, 5.35, 8.187], [-1.26, 1.786, 8.198], [-2.518, 2.658, 8.195], [-0.002, 2.653, 8.192], [-1.249, 4.437, 9.388], [-3.794, 4.438, 9.394], [1.262, 4.408, 9.401], [-0.003, 3.567, 9.405], [-2.518, 7.117, 9.431], [-2.519, 3.592, 9.46], [-2.517, 3.003, 10.889], [-2.522, 5.107, 11.047], [-0.025, 1.319, 11.103], [0.021, 4.63, 11.143], [-3.775, 3.149, 12.338], [-1.281, 3.037, 12.376], [1.263, 3.061, 12.458], [-2.478, 4.909, 13.604], [-0.01, 1.302, 13.595], [-0.028, 4.814, 13.637], [1.266, 3.074, 14.912], [-3.749, 3.106, 14.882], [-1.28, 3.062, 14.894], [0.002, 1.297, 16.142], [-2.504, 4.871, 16.147], [-0.0, 4.852, 16.154], [1.261, 3.077, 17.38], [-3.763, 3.091, 17.376], [-1.259, 3.071, 17.368], [0.007, 1.293, 18.611], [-2.49, 4.886, 18.64], [-0.021, 4.841, 18.628]]}}], "notes_on_the_results": {"notes": ["the search could add or remove atoms at the chemical potentials given, as if from a reservoir, and the interface energy includes what that gained; had the two crystals been their only source, with pure elements left over, the same cells would give 3.29 J/m², or less if those elements reacted in turn"]}, "run_times": ["structure search with the learned potential PET-MAD, 2 runs (110 to 122 atoms): 517 to 719 s each on 16 vCPUs (AMD EPYC, Intel Xeon).", "r²SCAN relaxation in our DFT code (122 atoms): 209 s on 16 vCPUs (AMD EPYC).", "r²SCAN single point in our DFT code (122 atoms): 436 s on 16 vCPUs (Intel Xeon)."]}